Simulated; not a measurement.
{"formula": "Zn2MnTa2O8", "space_group": "C2/c", "property": "band gap and magnetic moments under pressure", "method": {"name": "r²SCAN+U (U = 1.7 eV on Mn), from cells of slightly less and more volume with the shape and atoms relaxed, at 0 K", "program": "dft", "known_error": "In our tests of r²SCAN on nine mostly stiff crystals without moments, the gap's dE/d ln V was on average 1.0 eV from the measured one and its dE/dP 7 meV per GPa, though a soft crystal's error per GPa can be many times that, and those tests say nothing of a magnet's slopes."}, "notes": ["The slopes leave out spin–orbit coupling, which can change them.", "The remaining notes are on the crystal's structure and ground state.", "In our tests on oxides of divalent Mn or Ni, the gap in r²SCAN with a U was mostly too narrow, by up to 1.8 eV.", "r²SCAN+U can choose the wrong magnetic order, or give one to a crystal that really has none."], "values": {"gap_slope_with_pressure_meV_per_GPa": -37.0, "gap_slope_with_log_volume_eV": 5.3, "least_direct_gap_slope_with_log_volume_eV": 5.59, "log_moment_slope_with_log_volume": 0.1, "hydrostatic_bulk_modulus_GPa": 143}, "structure": {"cell": {"a": 19.35, "b": 5.911, "c": 5.243, "beta": 90.22}, "sites": [["Zn", "8f", 0.22, 0.1522, 0.2341], ["Mn", "4e", 0, 0.156, 0.25], ["Ta", "8f", 0.1173, 0.3404, 0.7339], ["O", "8f", 0.0609, 0.1254, 0.5935], ["O", "8f", 0.0718, 0.3908, 0.0656], ["O", "8f", 0.1805, 0.396, 0.4354], ["O", "8f", 0.1941, 0.1466, 0.8649]], "relaxed_in": "r²SCAN+U (U = 1.7 eV on Mn)", "starting_structure": "a measured one from the Crystallography Open Database"}, "ground_state": {"method": "r²SCAN+U", "program": "dft", "energy_above_hull_meV_per_atom": 8, "band_gap_eV": 3.24, "band_gap_with_spin_orbit_eV": 3.21, "magnetic_order": "antiferromagnetic"}, "notes_on_the_results": {"notes": ["With 2% less and more volume (steps of 0.02 in ln V), and the shape and atoms relaxed, in the same magnetic order, the pressure changes by +3.01 and −2.71 GPa, which is a bulk modulus of 143 GPa. Each 1% of volume changes a by 0.49%, b by 0.18% and c by 0.33%, and the angles too.", "The r²SCAN+U gap changes by −107 meV when squeezed and by +105 meV when stretched, so dE/d ln V is 5.30 eV and dE/dP is −37.0 meV per GPa.", "The least direct gap changes by −113 meV when squeezed and by +111 meV when stretched, so its dE/d ln V is 5.59 eV and its dE/dP is −39.0 meV per GPa.", "The integral of the spin density's size, which is 0.38 μB per atom, changes by −0.21% when squeezed and by +0.19% when stretched, so d ln m/d ln V is 0.10."]}, "run_times": {"this_property": ["r²SCAN+U relaxation in a fixed cell, 7 runs (26 atoms, 128 k-points, spin-polarised): from 90 s (4 steps) to 2.7 min (6 steps) on 16 vCPUs (AMD EPYC), summing to 15 min.", "r²SCAN+U single point with band energies, 3 runs (26 atoms, 128 k-points, bands at 34 k-points, spin-polarised): 37 to 51 s each on 16 vCPUs (AMD EPYC), summing to 2.2 min.", "Together these used 4.5 vCPU-hours."]}}